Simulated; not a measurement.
{"formula": "Ca2Si5N8", "space_group": "Cc", "property": "second-order optical susceptibility", "method": {"name": "r²SCAN perturbation theory to third order, for the electrons at low frequency with the ions held", "program": "The DFT code for the response for the crystal's structure, with our own scripts for the figures over directions", "known_error": "In our tests on 17 crystals with gaps over 1.5 eV in r²SCAN, a main entry was typically 15% from the one measured with infrared light and at worst 3 times it, in NaNO₂, and small entries were far rougher."}, "notes": ["The response has local fields but no excitons, and keeps r²SCAN's own gap, which is about 3.8 eV on its k-mesh, though a mesh can miss the band edges.", "d is half of χ⁽²⁾, in Voigt's notation with x along a, y along b and z normal to both. Symmetry, and Kleinman's at low frequency, gives the entries that aren't listed, and all change sign in the inverted crystal.", "A powder's d is Kurtz and Perry's root mean square over orientations, which ignores phase matching. The largest d is a size, without its sign.", "Miller's ratio is the powder's d over the cube of the mean linear susceptibility.", "The remaining notes are on the crystal's structure and ground state.", "The gap in r²SCAN is typically 20 to 30% too narrow, by our tests."], "values": {"powder_d_pm_per_V": 0.77, "largest_d_with_pump_and_harmonic_polarised_alike_pm_per_V": 1.22, "light_polarised_for_that_d": "at θ = 63° from z and φ = 106° from x", "d_pm_per_V": {"d32": 1.05, "d33": -0.66, "d12": -0.54, "d11": 0.31, "d13": 0.27, "d31": -0.11}, "refractive_indices_for_light_polarised": {"along b": 2.002, "at θ = 14° from z and φ = 0° from x": 2.021, "at θ = 76° from z and φ = 180° from x": 2.028}, "miller_ratio_pm_per_V": 0.027}, "structure": {"cell": {"a": 14.338, "b": 5.599, "c": 9.679, "beta": 111.99}, "sites": [["Ca", "4a", 0, 0.2361, 0], ["Ca", "4a", 0.1093, 0.2464, 0.6957], ["Si", "4a", 0.0571, 0.1941, 0.3511], ["Si", "4a", 0.2538, 0.0034, 0.061], ["Si", "4a", 0.2552, 0.2904, 0.3159], ["Si", "4a", 0.3549, 0.4977, 0.124], ["Si", "4a", 0.3618, 0.208, 0.866], ["N", "4a", 0.1283, 0.0098, 0.4944], ["N", "4a", 0.1306, 0.3437, 0.271], ["N", "4a", 0.2949, 0.258, 0.1677], ["N", "4a", 0.295, 0.017, 0.4138], ["N", "4a", 0.3027, 0.2476, 0.6737], ["N", "4a", 0.3331, 0.4859, 0.9329], ["N", "4a", 0.4803, 0.4968, 0.7155], ["N", "4a", 0.4861, 0.1395, 0.9275]], "relaxed_in": "r²SCAN", "starting_structure": "a calculated one from the Materials Project"}, "ground_state": {"method": "r²SCAN", "program": "dft", "energy_above_hull_meV_per_atom": 0, "magnetic_order": "none"}, "notes_on_the_results": {"notes": ["The structure was relaxed with older ones."]}, "run_times": {"this_property": ["r²SCAN DFPT Raman tensors and χ⁽²⁾ with their ground state (30 atoms, 18 k-points, further k-points of its own for the field's response): 5.9 min on 16 vCPUs (Intel Xeon)."]}}